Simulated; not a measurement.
{"formula": "HfTeO5", "space_group": "C2/c", "property": "refractive index and optical absorption", "method": {"name": "r²SCAN by independent particles, moved to HSE06's gap, without excitons, local fields, phonons or spin–orbit coupling", "program": "dft", "known_error": "In our tests on 54 crystals with direct gaps over 1.2 eV, it missed the refractive index measured below the gap by 3% on average, while Abbe numbers were about a quarter too high, and absorption near the edge was often only half the measured."}, "notes": ["If p, d or f levels of Te form a band edge, spin–orbit coupling mixes them, which can brighten a weak or forbidden transition, though not one that parity forbids, and can shrink the spread between polarisations.", "The onsets share the error of HSE06's gap. In our tests on 150 semiconductors to which it gave 1 to 4 eV, HSE06 missed the measured gap by 0.3 eV on average, and was up to about 1 eV too narrow in ionic ones.", "The remaining notes are on the crystal's structure and ground state.", "The gap in r²SCAN is typically 20 to 30% too narrow, by our tests."], "values": {"refractive_index_at_long_wavelengths": 1.95, "electronic_permittivity": 3.8, "refractive_index_at_589_nm": 1.98, "refractive_index_at_589_nm_by_polarisation": {"along c": 1.92, "along b": 1.97, "perpendicular to the bc plane": 2.05}, "birefringence_at_long_wavelengths": 0.121, "birefringence_at_589_nm": 0.132, "abbe_number": 42, "onset_of_direct_absorption_at_1_per_μm_eV": 4.93, "onset_above_band_gap_eV": 1.03, "onset_of_direct_absorption_at_10_per_μm_eV": 5.79, "direct_absorption_at_589_nm_per_μm": 0, "efficiency_of_an_ideal_solar_cell_0.5_μm_thick_by_direct_absorption_percent": 0.0}, "structure": {"cell": {"a": 8.514, "b": 6.193, "c": 7.339, "beta": 115.41}, "sites": [["Hf", "4e", 0, 0.4636, 0.25], ["Te", "4a", 0, 0, 0], ["O", "4e", 0, 0.1047, 0.25], ["O", "8f", 0.0122, 0.3045, 0.966], ["O", "8f", 0.2409, 0.023, 0.6256]], "relaxed_in": "r²SCAN", "starting_structure": "a calculated one from the Alexandria database"}, "ground_state": {"method": "r²SCAN", "program": "dft", "energy_above_hull_meV_per_atom": 0, "magnetic_order": "none"}, "notes_on_the_results": {"notes": ["Every transition is moved up by 1.13 eV, which makes the least direct gap 4.07 eV, as in HSE06. The band gap in HSE06 is 3.90 eV, and without phonons nothing is absorbed between the two.", "The transition across r²SCAN's least direct gap, at Γ, is forbidden or nearly so: its Kane energy 2|p|²/m is under 0.01 eV. The first transition at that point whose mean Kane energy is 1 eV or more lies 1.80 eV higher.", "Direct absorption that is under 1 per μm, but can still matter in a thick piece, begins at the least direct gap of 4.07 eV.", "Some polarisation reaches 1 per μm at 4.90 eV, and at 5.12 eV all of them do, a spread of 0.23 eV. The first polarisation lies along b and the last at 49° from a, 90° apart.", "Up to 11 eV, the mean ε₂, smoothed, has a peak of 5.9 at 8.2 eV."]}, "run_times": {"this_property": ["HSE06 single point with band energies (14 atoms, 63 k-points, bands at 5 k-points): 18 s on 16 vCPUs (AMD EPYC).", "r²SCAN single point with independent-particle optics, 2 runs (14 atoms, 128 k-points): 40 s (1 k-point for the optics, 32 empty bands) and 6.3 min (50 empty bands) on 4 vCPUs (AMD EPYC).", "Together these used 33 vCPU-minutes."]}}